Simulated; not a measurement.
{"series": "Knocking the modifier's own atom off bare Cu(111), along the normal (12 in the cell, or 18.2 per nm²)", "what_changes": "the modifier, and with it the site", "about": "These values are gathered from the members' own records, and the series may have further members that aren't given here. A pair of members is compared in the methods that have both. The methods disagree on it if two put it in opposite orders, each by more than any stated margin, and it's otherwise too close to tell if one is within that margin. Signs are counted likewise. A percentage is null where the mean size is within the margin. Agreement between methods doesn't show that they're right.", "quantities": [{"quantity": "the least kick that takes it off, in eV", "methods_and_checks": ["Molecular dynamics in r²SCAN in VASP, on few k-points, with each threshold found to within 3%. Where surfaces are compared, each has one site, chosen for its few bonds to the host, and beside a foreign atom if any is. It needn't be the easiest site. A group's atoms all get the same velocity, and the threshold for a recoil of just one of them could be quite different. A sample was searched again in other functionals. Three thresholds in r²SCAN were checked against electron-beam damage. A threshold's largest part is the energy to free an atom, which was checked by 24 elements' cohesive energies, without zero-point or spin–orbit terms. In r²SCAN those are a mean of 0.36 eV (6%) off, and the differences between elements 0.51 eV (25%), of which 94% have the right sign. The three thresholds meet the marks that were set beforehand, but those differences miss theirs, of 20%, so a comparison between elemental solids is rough."], "members": [{"member": "added Br: Br from atom 65, with 2 bonds to Cu", "note": "A kick of 4.399 eV lifted a chain or cluster that spans the cell. Every cell is kicked alike, so a lone recoil wouldn't do that, and this cell is too small to give its threshold. Its own record lists doubts."}, {"member": "added Cl: Cl from atom 70, with 2 bonds to Cu", "note": "Its own record lists doubts.", "r²SCAN": 4.26}, {"member": "added H: H from atom 60, with 3 bonds to Cu", "r²SCAN": 2.42}, {"member": "added N: N from atom 45, with 4 bonds to Cu", "note": "Its own record lists doubts.", "r²SCAN": 6.19}, {"member": "added O: O from atom 35, with 3 bonds to Cu", "note": "Its own record lists doubts.", "r²SCAN": 6.94}, {"member": "added S: S from atom 71, with 3 bonds to Cu", "note": "Its own record lists doubts.", "r²SCAN": 5.1}]}, {"quantity": "the frozen removal energy, in eV", "methods_and_checks": ["In VASP, on few k-points. The energy to take the kicked atoms far away with every atom frozen, theirs and the slab's, as single points on the r²SCAN structure. The slab and the free atoms are each neutral, and each the lowest that a few starting spins led to. The other methods start from r²SCAN's electronic states, and only rVV10 has long-range dispersion. Nothing relaxes, so it's more than a desorption energy. It can't be measured."], "members": [{"member": "added Br: Br from atom 65, with 2 bonds to Cu", "note": "Its own record lists doubts.", "r²SCAN": 2.93, "r²SCAN+rVV10": 3.12, "PBEsol": 3.21, "RPBE": 2.29}, {"member": "added Cl: Cl from atom 70, with 2 bonds to Cu", "note": "Its own record lists doubts.", "r²SCAN": 3.82, "r²SCAN+rVV10": 3.96, "PBEsol": 4.08, "RPBE": 3.27}, {"member": "added H: H from atom 60, with 3 bonds to Cu", "r²SCAN": 2.41, "r²SCAN+rVV10": 2.46, "PBEsol": 2.54, "RPBE": 2.08}, {"member": "added N: N from atom 45, with 4 bonds to Cu", "note": "Its own record lists doubts.", "r²SCAN": 5.59, "r²SCAN+rVV10": 5.73, "PBEsol": 6.38, "RPBE": 5.13}, {"member": "added O: O from atom 35, with 3 bonds to Cu", "note": "Its own record lists doubts.", "r²SCAN": 6.76, "r²SCAN+rVV10": 6.84, "PBEsol": 7.26, "RPBE": 6.08}, {"member": "added S: S from atom 71, with 3 bonds to Cu", "note": "Its own record lists doubts.", "r²SCAN": 4.68, "r²SCAN+rVV10": 4.86, "PBEsol": 5.1, "RPBE": 3.97}], "agreement": {"margin": 0.1, "all methods": {"on_each_member's_sign": {"agree": 6, "disagree": 0}, "on_each_pair's_order": {"agree": 15, "disagree": 0}}, "r²SCAN+rVV10 against r²SCAN": {"on_each_member's_sign": {"agree": 6, "disagree": 0}, "on_each_pair's_order": {"agree": 15, "disagree": 0}, "mean_difference": 0.13, "mean_absolute_difference_as_percent_of_the_mean_size": 3.0, "mean_absolute_difference_in_changes_between_members_as_percent_of_their_mean_size": 3.3}, "PBEsol against r²SCAN": {"on_each_member's_sign": {"agree": 6, "disagree": 0}, "on_each_pair's_order": {"agree": 15, "disagree": 0}, "mean_difference": 0.397, "mean_absolute_difference_as_percent_of_the_mean_size": 9.1, "mean_absolute_difference_in_changes_between_members_as_percent_of_their_mean_size": 13.6}, "RPBE against r²SCAN": {"on_each_member's_sign": {"agree": 6, "disagree": 0}, "on_each_pair's_order": {"agree": 15, "disagree": 0}, "mean_difference": -0.562, "mean_absolute_difference_as_percent_of_the_mean_size": 12.9, "mean_absolute_difference_in_changes_between_members_as_percent_of_their_mean_size": 8.7}}}]}